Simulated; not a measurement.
{"formula": "Mn2P2O7", "space_group": "C2/m", "property": "the electronic and static permittivities, Born charges and optical vibrations at Γ", "method": {"name": "the dielectric response, starting from the crystal as relaxed in r²SCAN+D3", "program": "our DFT code", "run_in": "r²SCAN+D3, with HSE06's ε∞", "as_run": ["Our DFT code calculated the vibrations at Γ and the Born charges in r²SCAN+D3, from the forces and the Berry phases with atoms moved, for the relaxed crystal, in its magnetic order. Perturbation theory here doesn't take that functional with spin, so the electronic permittivity is HSE06's, on the same structure. In our tests HSE06's electronic permittivity was 5% below the measured one in MnO, and 7 to 25% below PBEsol+U's in four oxides."], "by_quantity": ["birefringence: HSE06, on the structure from r²SCAN+D3, of the electrons alone, at long wavelengths; in size", "electronic permittivity: HSE06, on the structure from r²SCAN+D3", "refractive index: HSE06, on the structure from r²SCAN+D3, of the electrons alone, at long wavelengths"], "in_general": "Perturbation theory gives the electronic permittivity and, except in most magnets, the Born charges. Where it can't take the ground state's functional, another stands in. Harmonic vibrations give the ions' part. Against measurements, r²SCAN's electronic permittivity was typically 5% off (HSE06's 2%), at worst 31% high or 66% low, and the top frequency 3%. Across 120 crystals, r²SCAN's static permittivity was typically 4% off below 20, and 21% above. Our DFT code gives the electrons' response and force constants. A repeat uses VASP. Our own scripts take slopes where runs give only forces or Berry phases, impose symmetry and sum rules, find the modes, and apply Gonze and Lee's formulas."}, "notes": ["Our DFT code calculated the vibrations at Γ and the Born charges in r²SCAN+D3, from the forces and the Berry phases with atoms moved, for the relaxed crystal, in its magnetic order. Perturbation theory here doesn't take that functional with spin, so the electronic permittivity is HSE06's, on the same structure. In our tests HSE06's electronic permittivity was 5% below the measured one in MnO, and 7 to 25% below PBEsol+U's in four oxides."], "caution": "Some of these results are doubtful; see the notes after them.", "structure": {"cell": {"a": 6.614, "b": 8.532, "c": 4.529, "beta": 102.64}, "sites": [["Mn", "4g", 0, 0.3079, 0], ["P", "4i", 0.2175, 0, 0.409], ["O", "2c", 0, 0, 0.5], ["O", "4i", 0.3745, 0, 0.7094], ["O", "8j", 0.2268, 0.1482, 0.2251]], "relaxed_in": "r²SCAN+D3", "starting_structure": "a calculated one from the Materials Project"}, "values": {"electronic_permittivity": "2.92 (in HSE06, on the structure from r²SCAN+D3)", "static_permittivity": 9.1, "refractive_index": "1.708 (in HSE06, on the structure from r²SCAN+D3)", "birefringence": "0.027 (in HSE06, on the structure from r²SCAN+D3)", "lowest_optical_vibration_at_Γ_in_cm⁻¹": "90 (in r²SCAN+D3)", "highest_vibration_at_Γ_without_the_longitudinal_shift_in_cm⁻¹": "1110 (in r²SCAN+D3)", "highest_vibration_at_Γ_with_the_longitudinal_shift_in_cm⁻¹": 1225}, "notes_on_the_results": {"notes": ["Electronic permittivity ε∞, with the ions held: 2.92 along b, and from 2.87 to 2.96 in the plane of a and c, with a mean of 2.92. Well below the gap and above the vibrations, the mean gives a refractive index of 1.708, and the birefringence is 0.027.", "Born charges in e, as means over directions: Mn +2.49, P +3.97, O1 −2.11 (principal values −4.32, −1.04 and −0.97), O2 −1.84 (principal values −2.74, −1.53 and −1.24), O3 −1.78 (principal values −2.65, −1.59 and −1.12).", "Static permittivity, with the ions free and the cell held: 7.64 along b, and from 7.65 to 12.1 in the plane of a and c, with a mean of 9.14. Of the 6.23 that the ions add to the mean, 2.21 comes from the vibration at 155 cm⁻¹ (kinetic energy 61% Mn, 28% O and 11% P), 0.92 from that at 253 cm⁻¹ (53% Mn and 38% O) and 0.53 from that at 304 cm⁻¹ (50% O and 41% Mn). The lowest vibration that adds 0.1 or more is at 90 cm⁻¹ (89% O), and adds 0.43. The polar vibrations' mean frequency, weighted by what each adds and taken over inverse squares, is 179 cm⁻¹.", "Optical vibrations at Γ, without the longitudinal shift, run from 90 to 1110 cm⁻¹, and number 30. The lowest one's kinetic energy is 89% O, and the highest one's 92% O. With the field that a long polar wave brings, the highest frequency in any direction is 1225 cm⁻¹, and that vibration's kinetic energy is 58% O and 41% P.", "For comparison, the crystal was relaxed again and calculated wholly in PBEsol, with a U of 3.9 eV on Mn, without dispersion forces. Its volume there is 2.1% larger. That gives a mean electronic permittivity of 3.17 and a static one of 9.78, with the lowest vibration at 88 cm⁻¹."], "on_the_method": {"caveats": ["D3's coefficients change steeply with this crystal's size, which may have given it a false cell, energy, modulus or magnetic order."]}}, "run_times": {"this_calculation": ["Our DFT code, r²SCAN+D3 finite-difference Γ-point phonons with their ground state (22 atoms, 40 k-points, spin-polarised): 9.3 min on 16 vCPUs (Intel Xeon).", "Our DFT code, r²SCAN+D3 single point with Berry-phase polarisation, 20 runs (22 atoms, 60 k-points, spin-polarised): 22 s to 2.4 min each on 16 vCPUs, summing to 23 min.", "Our DFT code, HSE06 single point (22 atoms, 12 k-points, spin-polarised): 16 s on 16 vCPUs (Intel Xeon).", "Our DFT code, HSE06 DFPT permittivity and Born charges with their ground state (22 atoms, 12 k-points, spin-polarised): 5.6 min on 16 vCPUs (AMD EPYC).", "Our DFT code, PBEsol+U single point (22 atoms, 40 k-points, spin-polarised): 8 s on 4 vCPUs (Intel Xeon).", "Our DFT code, PBEsol+U single point (22 atoms, 144 k-points, spin-polarised): 22 s on 16 vCPUs (Intel Xeon).", "Our DFT code, PBEsol+U relaxation (22 atoms, 40 k-points, spin-polarised, 6 steps): 16 s on 16 vCPUs (Intel Xeon).", "Our DFT code, PBEsol+U single point with band energies, 3 runs (22 atoms, 144 k-points, spin-polarised): from 8 s (bands at 10 k-points) to 29 s (bands at 47 k-points) on 16 vCPUs, summing to 59 s.", "Our DFT code, PBEsol+U DFPT Γ-point phonons, permittivity and Born charges with their ground state (22 atoms, 40 k-points, spin-polarised): 5.2 min on 16 vCPUs (AMD EPYC).", "Together these used 12 vCPU-hours."]}}